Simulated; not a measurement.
{"formula": "Ba2Ti2O5", "space_group": "Pmmm", "property": "electric field gradients and quadrupole couplings", "method": {"name": "r²SCAN+U (U = 1.4 eV on Ti)", "program": "dft", "known_error": "In our tests on 74 crystals, none a known magnet or with a U, 83 quadrupole couplings lay typically 10% from the measured ones, but small ones can be far off, and in four salts with nearly degenerate d orbitals Fe's Mössbauer splittings were mostly 1.6 to 3 times too large."}, "notes": ["The gradients are for atoms at rest. Vzz is the tensor's principal value of largest size. A coupling is the size of eQVzz/h, for the isotope's tabulated quadrupole moment Q (Stone, IAEA, INDC(NDS)-0833, 2021). A site's number counts its element's sites in the structure's order.", "The gradients are those of the magnetic state, whose order, uneven filling of the orbitals or slight distortion can give a site a gradient or an asymmetry that the structure's symmetry forbids. Where it makes a site's atoms differ, the largest is given. An NQR line leaves out the hyperfine field of that order, which would split it.", "The remaining notes are on the crystal's structure and ground state.", "r²SCAN+U can choose the wrong magnetic order, or give one to a crystal that really has none."], "caution": "Some of these results are doubtful; see the notes after them.", "structure": {"cell": {"a": 4.008, "b": 4.04, "c": 8.001}, "sites": [["Ba", "2q", 0, 0, 0.2426], ["Ti", "1f", 0.5, 0.5, 0], ["Ti", "1h", 0.5, 0.5, 0.5], ["O", "1b", 0.5, 0, 0], ["O", "1e", 0, 0.5, 0], ["O", "1g", 0, 0.5, 0.5], ["O", "2t", 0.5, 0.5, 0.2534]], "relaxed_in": "r²SCAN+U (U = 1.4 eV on Ti)", "starting_structure": "a calculated one from the Open Quantum Materials Database"}, "values": {"sites": {"Ba": {"Vzz_1e21_V_per_m2": -6.11, "asymmetry": 0.08, "isotope": "137Ba", "quadrupole_coupling_size_MHz": 34.9, "highest_NQR_line_MHz": 17.5}, "Ti1": {"Vzz_1e21_V_per_m2": -2.18, "asymmetry": 0.83, "Vzz_axis": "along a (towards a neighbouring O)", "isotope": "49Ti", "quadrupole_coupling_size_MHz": 13.0, "highest_NQR_line_MHz": 2.59}, "Ti2": {"Vzz_1e21_V_per_m2": 10.1, "asymmetry": 0.2, "Vzz_axis": "along b", "isotope": "49Ti", "quadrupole_coupling_size_MHz": 60.4, "highest_NQR_line_MHz": 12.9}, "O1": {"Vzz_1e21_V_per_m2": 2.57, "asymmetry": 0.31, "isotope": "17O", "quadrupole_coupling_size_MHz": 1.59, "highest_NQR_line_MHz": 0.468}, "O2": {"Vzz_1e21_V_per_m2": 2.5, "asymmetry": 0.09, "isotope": "17O", "quadrupole_coupling_size_MHz": 1.54, "highest_NQR_line_MHz": 0.463}, "O3": {"Vzz_1e21_V_per_m2": -3.67, "asymmetry": 0.48, "isotope": "17O", "quadrupole_coupling_size_MHz": 2.27, "highest_NQR_line_MHz": 0.653}, "O4": {"Vzz_1e21_V_per_m2": -2.66, "asymmetry": 0.24, "isotope": "17O", "quadrupole_coupling_size_MHz": 1.65, "highest_NQR_line_MHz": 0.489}}}, "ground_state": {"method": "r²SCAN+U", "program": "dft", "energy_above_hull_meV_per_atom": 34, "magnetic_order": "ferromagnetic", "kind_of_order_is_decided_in_this_method": false}, "notes_on_the_results": {"notes": ["At Ba, O1, O2, O3 and O4, a coarser mesh of k-points may change the gradient by up to a quarter, or by 0.04 × 10²¹ V/m² where it is small.", "Where the asymmetry is near 1, Vzz's sign and axis say little.", "The remaining notes are on the crystal's structure and ground state.", "The lowest calculated mixture of competing phases rests on the fitted energy of Ti, with which that metal's compounds are usually off by 0.1 eV for each of its atoms, and seldom by over 0.3. Alloys and other metal-rich compounds of Ti are left out in r²SCAN+U, and one of them might lower the mixture.", "The magnetic order is undecided, since the lowest states are too close to rank with confidence.", "The electrons with a U may settle in several states, and this is the lowest that a search found in this cell.", "The crystal comes out as a metal with its U, which suits insulators: a U favours moments, and an order of charges or orbitals that would open a gap can be missed."]}, "run_times": {"this_property": ["r²SCAN+U single point with electric field gradients, 2 runs (9 atoms, spin-polarised): 47 s (1,452 k-points) and 71 s (2,800 k-points) on 16 vCPUs (AMD EPYC)."]}}